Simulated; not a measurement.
{"formula": "Fe2RuGe", "space_group": "Pmmm", "property": "magnetocrystalline anisotropy and orbital moments", "method": {"name": "r²SCAN with spin–orbit coupling, in the projected form, by second variation, summed by tetrahedra", "program": "dft", "known_error": "On 20 ferromagnetic metals in our tests, given their measured structures and orders, it had the measured easy direction for 16 and the anisotropy constant within a factor of two for 10, but another order can reverse its sign. r²SCAN has no unique form for spins that can tilt. On 60 random magnets with small cells, in the DFT code but with smearing, older PAW data and coarser k-meshes, the spin–orbit part in its multicollinear form, which we trust less, differed from the projected form's by a median of 21%, and had the other sign for 6. In the projected form, second variation came within 10% of self-consistent runs for 56 of the 58 of those that had both."}, "notes": ["The anisotropy is for 0 K, and includes the dipolar energy. We haven't tested the orbital moments against measurements.", "The remaining notes are on the crystal's structure and ground state.", "r²SCAN puts the magnetic metals Cr, Fe and Co too low in energy beside many of their compounds, so one that has been made can seem unstable, most of all where that element is among its competing phases.", "r²SCAN can give a metal moments that are too large, or that the real one lacks, and can choose the wrong order."], "caution": "Some of these results are doubtful; see the notes after them.", "values": {"anisotropy_constant_MJ_per_m3": 0.04, "anisotropy_energy_meV_per_magnetic_atom": 0.0064, "hard_axis": "c", "direction_is_clear_of_the_k_point_error": false, "orbital_moments_μB": {"spins along b": {"Fe1": 0.053, "Fe2": 0.055}, "spins along a": {"Fe1": 0.051, "Fe2": 0.044}}}, "structure": {"cell": {"a": 2.997, "b": 4.039, "c": 4.228}, "sites": [["Fe", "1a", 0, 0, 0], ["Fe", "1f", 0.5, 0.5, 0], ["Ru", "1d", 0.5, 0, 0.5], ["Ge", "1g", 0, 0.5, 0.5]], "relaxed_in": "r²SCAN", "starting_structure": "a calculated one from the Alexandria database"}, "ground_state": {"method": "r²SCAN", "program": "dft", "energy_above_hull_meV_per_atom": 98, "magnetic_order": "antiferromagnetic"}, "notes_on_the_results": {"notes": ["In the calculated order, spins are parallel out to 4.04 Å, and opposed in all of the Fe1–Fe1 pairs at 4.23 Å and in all of the Fe2–Fe2 pairs at 4.23 Å. An element's sites are numbered as they come in the structure. The real crystal's pattern can be another.", "Spin–orbit coupling is added to the collinear state by second variation. In r²SCAN the spin moments within atomic spheres are Fe1 ±3.07, Fe2 ±2.54 μB.", "The easiest direction comes out as b. Spins along a cost 0.0064 meV per magnetic atom more, and along c, the hardest, 0.2612. The barrier between the first two is K = 0.040 MJ/m³, to within about 0.073 from the k-points and how they are summed. K is too near its error, so which direction is easier isn't settled.", "In meV per magnetic atom, the energy along a less that along b is made of +0.0057 from spin–orbit coupling in second variation with smearing, −0.0113 from removing the smearing and +0.0120 from the dipolar fields between the atoms (without a sample's shape). Half the change in each element's spin–orbit energy is Fe +0.0400, Ru −0.0316, Ge −0.0033. That splits what two elements cause together equally between them, and would add up to the first part if second order were exact. The shares leave out what removing the smearing adds, so they are at best a rough guide to which element causes the anisotropy.", "Orbital moments are means over a site's atoms, projected on orthogonalised (Löwdin) atomic orbitals, in second variation, and positive where parallel to the atom's spin.", "The elements' parts nearly cancel, so second variation may be far off a self-consistent result.", "The dipolar part is summed over the spin density of the run without spin–orbit coupling. It leaves out each atom's field on itself, taking an atom to be all the points that lie nearest to it. With touching spheres as the atoms, it would be +0.0134 meV per magnetic atom, in place of +0.0120.", "In its projected form, r²SCAN sees the spin density only along the direction that is being tested, so a tilt of the spins away from that direction has no exchange field.", "The finest k-mesh has 13,122 points. The directions' energies are summed on it by tetrahedra, which have no smearing but converge more slowly with the k-mesh. The density, the spin and orbital moments and the elements' shares have a Gaussian smearing of 0.1 eV. The PAW data and the cutoff, of 561 eV, are the defaults of the DFT code."]}, "run_times": {"this_property": ["r²SCAN single point (8 atoms, 486 k-points, spin-polarised): 50 s on 4 vCPUs (Intel Xeon).", "NumPy and SciPy, dipolar sum over the spin density: 5 s on 4 vCPUs (Intel Xeon).", "r²SCAN single point with force-theorem magnetic anisotropy, continued from the converged state, 2 runs (8 atoms, 486 k-points, spin-polarised): 6.6 min (3,888-point k-mesh for the non-self-consistent bands) and 13 min (13,122-point k-mesh for the non-self-consistent bands) on 4 vCPUs (Intel Xeon).", "Together these used 80 vCPU-minutes."]}}